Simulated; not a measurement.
{"formula": "Pu2SeS2", "space_group": "Immm", "property": "relaxed structure and formation energy", "method": {"name": "r²SCAN+rVV10", "program": "dft", "known_error": "On compounds of Pa to Cm in our tests, with or without rVV10, it missed over 50 measured formation enthalpies by 0.07 to 0.08 eV per atom and 147 volumes by 2.2% on average."}, "notes": ["A learned potential took the relaxation's first steps, and DFT finished it. No distortion of lower symmetry was looked for, except any that an order of spins or orbitals brings, so the crystal may be unstable against one.", "The values with spin–orbit coupling rest on a further run, with no atom moved and the spins started along c. All the others leave it out. With Pa to Cm we haven't tested the coupling's effect on the formation energy against measurement, and it can differ much between functionals and between programs.", "The hull is built from a list of measured and predicted phases of these elements, in the same method. Most of those were relaxed by a learned potential and then loosely by DFT, which in a few left the potential's cell as it was.", "In our tests the cohesive energies of Th to Cm missed by up to 1 eV per atom.", "The density takes Pu's mass number as 244.", "Our list of phases has no other structure of this formula, so none was compared.", "A partly filled 5f shell has several states in r²SCAN, and a calculation can end in one that is up to 0.1 eV per atom above the lowest, with another gap and another ranking of the magnetic orders.", "The moments on plutonium are the spins alone, without the orbital moment, which opposes the spin and is usually as large or larger. The real moments on plutonium, and their order, may be quite different, or they may vanish. With five 5f electrons plutonium's real moment is about 1 μB at most, and with six it is zero, so a larger spin here doesn't mean a larger real moment.", "Plutonium has no stable isotope, so this crystal is radioactive.", "With spin–orbit coupling a gap in r²SCAN+rVV10 is usually too narrow, so it needn't be nearer the real one than the gap without.", "r²SCAN+rVV10 can choose the wrong magnetic order, or give one to a crystal that really has none."], "caution": "Some of these results are doubtful; see the notes after them.", "values": {"formation_energy_eV_per_atom": -1.975, "energy_above_hull_meV_per_atom": 105, "cohesive_energy_eV_per_atom": 5.23, "band_gap_eV": 0.77, "gap_is_direct": false, "least_direct_gap_eV": 0.79, "density_g_per_cm3": 7.05, "volume_Å3_per_atom": 29.74, "magnetic_order": "antiferromagnetic", "kind_of_order_is_decided_in_this_method": false, "net_moment_μB_per_formula_unit": 0.0, "formation_energy_with_spin_orbit_eV_per_atom": -1.95, "band_gap_with_spin_orbit_eV": 0.55, "dimensions_of_bonding": 3, "is_polar": false, "nearest_neighbours_Å": {"Pu–S": 2.78, "Pu–Se": 2.93}, "neighbours": {"Pu": "4 S (2 at 2.78 and 2 at 2.79 Å) and 2 Se at 2.93 Å [PuS₄Se₂ octahedron, angles 82 to 99°]", "Se": "4 Pu at 2.93 Å", "S": "4 Pu (2 at 2.78 and 2 at 2.79 Å)"}, "lowest_mixture_of_other_formulas": [{"formula": "Pu2S3", "space_group": "Pnma", "share_of_atoms": 0.667, "formation_energy_eV_per_atom": -2.157, "structure_is_by_analogy": true}, {"formula": "Pu2Se3", "space_group": "Pnma", "share_of_atoms": 0.333, "formation_energy_eV_per_atom": -1.929, "structure_is_from": "the Materials Project"}], "energy_above_that_mixture_meV_per_atom": 105}, "structure": {"cell": {"a": 4.153, "b": 5.454, "c": 13.13}, "sites": [["Pu", "4i", 0, 0, 0.1576], ["Se", "2b", 0, 0.5, 0.5], ["S", "4j", 0.5, 0, 0.2978]], "relaxed_in": "r²SCAN+rVV10", "before_relaxation": {"source": "a calculated one from the Alexandria database", "left_out_as_compressed": true, "compared_with": "the relaxed cell, which is over 3% larger"}}, "notes_on_the_results": {"notes": ["The lowest orders lie so close that the rougher and the final runs rank them differently, so the kind of order isn't decided.", "Through its 2 Se and 4 S, Pu shares edges with 7 Pu, and corners with 4 Pu (Pu–S/Se–Pu 156 to 180°).", "The formation energy is relative to distorted δ-Pu (not its usual form, antiferromagnetic in r²SCAN+rVV10, unlike the real metal), trigonal Se and orthorhombic S₈.", "In its magnetic order, a distortion strains the crystal by up to 0.3%, which is averaged out in the structure that is given.", "Its gap is called direct or indirect in the zone of the magnetic cell, which is twice as large as the crystal's primitive cell and folds its bands. r²SCAN puts the filled 5f levels of plutonium too high and the empty ones too low, so the real gap may be much wider than r²SCAN's.", "Spin–orbit coupling changes the gap by at most a third, and on average narrows the direct gaps by under a third of the least one, so the bands are taken not to be inverted by it."]}, "run_times": {"relaxation_and_ground_state": ["The learned potential PET-OMat, first guess at the structure, which DFT may not use (5 atoms): 10 s on 4 vCPUs (AMD EPYC).", "r²SCAN+rVV10 single point, 7 runs (5 atoms, spin-polarised): from 52 s (320 k-points, light settings) to 94 s (480 k-points, light settings) on 4 vCPUs (Intel Xeon), summing to 8.1 min.", "r²SCAN+rVV10 single point, 14 runs (spin-polarised): from 32 s (10 atoms, 160 k-points, light settings) to 6.3 min (10 atoms, 216 k-points, light settings) on 16 vCPUs (Intel Xeon), summing to 21 min.", "r²SCAN+rVV10 relaxation, 3 runs (spin-polarised): from 56 s (5 atoms, 144 k-points, 4 steps) to 2.2 min (5 atoms, 320 k-points, 7 steps) on 16 vCPUs (Intel Xeon), summing to 5.2 min.", "r²SCAN+rVV10 single point with band energies, 3 runs (10 atoms, spin-polarised): from 49 s (36 k-points, bands at 13 k-points) to 2.0 min (288 k-points, bands at 145 k-points) on 16 vCPUs (Intel Xeon), summing to 4.6 min.", "r²SCAN+rVV10+SOC single point with band energies, 2 runs (10 atoms, 36 k-points): 3.6 min (bands at 13 k-points) and 13 min (with a search for the band edges over many further k-points) on 16 vCPUs (Intel Xeon).", "Together these used 13 vCPU-hours."]}}